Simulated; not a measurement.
{"material": "amorphous Co₅₅P₂₅Zr₁₅B₅", "nominal_atomic_percent": {"B": 5.0, "Co": 55.0, "P": 25.0, "Zr": 15.0}, "how_its_cells_were_made": "The learned potential PET-OMat-S 1.0 cooled 4 melts of about 100 atoms (starting temperature 3000 to 3500 K) at 84 to 96 K/ps, with its pressure corrected to DFT's, to 45% of their starting temperature, and then to 300 K in a few ps. VASP, in r²SCAN at one k-point, with collinear spin from a ferromagnetic start, then relaxed each glass's atoms and volume at 0 K. So fast a quench leaves more disorder than a real glass has, and the composition may really crystallise or unmix.", "cell": "Number 4 of 4. One cell's values scatter about the glass's.", "atoms_in_the_cell": {"B": 5, "Co": 56, "P": 25, "Zr": 15}, "structure": {"method": "A learned potential's quench, relaxed in r²SCAN by VASP.", "cubic_cell_side_angstrom": 10.779, "positions_angstrom": {"B": [[2.44, 0.11, 10.55], [1.6, 0.0, 2.96], [10.21, 0.52, 1.2], [3.41, 3.04, 7.53], [6.25, 3.4, 10.31]], "Co": [[5.69, 2.4, 4.06], [1.12, 1.51, 1.85], [2.1, 10.29, 4.76], [9.51, 2.07, 2.16], [4.91, 4.79, 10.15], [6.08, 9.23, 5.49], [0.81, 9.99, 0.82], [10.24, 7.45, 6.03], [7.06, 1.23, 2.35], [4.54, 6.7, 0.86], [3.13, 1.13, 8.76], [9.2, 8.37, 3.57], [9.43, 3.78, 4.14], [9.71, 10.64, 10.02], [3.06, 6.15, 2.9], [1.58, 2.38, 7.38], [6.04, 9.9, 1.49], [10.59, 6.44, 9.39], [2.76, 8.71, 10.55], [7.84, 3.06, 0.6], [5.0, 4.58, 3.43], [4.88, 0.02, 3.6], [4.97, 6.82, 4.91], [10.0, 8.69, 8.38], [9.61, 3.99, 9.63], [6.54, 5.05, 1.42], [4.41, 10.52, 10.45], [3.19, 1.98, 0.38], [8.64, 2.29, 6.12], [0.69, 4.41, 8.27], [4.48, 3.43, 5.84], [9.56, 8.29, 0.04], [8.71, 9.9, 1.56], [4.68, 5.58, 7.25], [5.98, 7.01, 9.1], [6.97, 0.61, 4.81], [2.89, 3.6, 9.43], [1.23, 8.6, 2.77], [7.43, 3.54, 2.93], [3.08, 10.33, 1.78], [7.77, 8.27, 7.44], [1.81, 4.09, 1.38], [5.09, 8.29, 3.0], [1.22, 10.31, 9.08], [6.17, 1.4, 10.64], [7.61, 7.36, 5.18], [10.43, 0.74, 7.59], [10.46, 10.64, 3.26], [5.2, 2.85, 8.36], [2.4, 4.6, 6.68], [7.55, 5.13, 9.99], [6.68, 10.77, 7.2], [8.38, 6.0, 3.08], [5.38, 3.05, 1.46], [1.64, 8.23, 7.94], [1.13, 6.8, 0.93]], "P": [[9.91, 7.27, 1.89], [4.83, 0.96, 1.61], [0.75, 8.34, 9.97], [0.35, 8.89, 4.7], [6.27, 6.38, 3.24], [5.31, 0.67, 8.74], [3.12, 8.06, 1.84], [3.88, 4.63, 1.39], [9.19, 5.81, 5.03], [1.76, 0.14, 7.06], [8.78, 1.55, 4.08], [6.36, 4.71, 8.25], [0.91, 4.8, 10.37], [4.96, 8.41, 10.41], [0.79, 6.28, 7.29], [6.46, 2.17, 6.44], [8.7, 10.41, 8.03], [5.98, 7.28, 6.79], [3.46, 5.17, 4.9], [0.52, 3.32, 2.95], [10.18, 2.9, 7.54], [4.03, 9.18, 4.85], [8.31, 7.21, 9.38], [7.23, 9.55, 3.41], [8.33, 1.01, 0.45]], "Zr": [[4.27, 9.09, 7.89], [3.21, 2.4, 3.21], [2.36, 7.43, 5.57], [8.96, 10.01, 5.57], [0.57, 5.91, 3.65], [4.15, 0.9, 6.11], [2.86, 6.33, 9.2], [7.12, 9.71, 9.81], [0.55, 2.0, 10.09], [8.93, 5.38, 7.57], [7.96, 2.13, 8.77], [6.83, 4.67, 5.37], [9.61, 4.68, 1.29], [7.23, 7.49, 1.09], [0.52, 1.74, 5.13]]}}, "density": {"method": "The volume that VASP's r²SCAN gave after the learned potential's quench.", "known_error": "Against 31 measured amorphous metals it was 3% high on average, and its root-mean-square error in a change was 9%.", "g_per_cm3": 7.29}}